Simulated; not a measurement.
{"material": "amorphous Cu₄₆Zr₄₆Al₈", "nominal_atomic_percent": {"Al": 8.0, "Cu": 46.0, "Zr": 46.0}, "how_its_cells_were_made": "The learned potential PET-MAD-S 1.6 cooled 6 melts of about 100 atoms (starting temperature 2000 to 2400 K) at 23 to 26 K/ps, with its pressure corrected to DFT's, to 45% of their starting temperature, and then to 300 K in a few ps. VASP, in r²SCAN at one k-point, without spin, then relaxed each glass's atoms and volume at 0 K. So fast a quench leaves more disorder than a real glass has, and the composition may really crystallise or unmix.", "cells": 6, "density": {"method": "The volume that VASP's r²SCAN gave after the learned potential's quench.", "known_error": "Against 31 measured amorphous metals it was 3% high on average, and its root-mean-square error in a change was 9%.", "g_per_cm3": 7.06}, "resistivity": {"method": "Calculated by the Kubo–Greenwood formula, in r²SCAN without spin, by our plane-wave PAW DFT code, at 500 eV on a shifted 3×3×3 mesh. The formula's delta function is broadened to a half-width of 0.1 eV at 1/e of its height. The cells' conductivities are averaged over the axes and then over the cells. The structure is VASP's relaxed one, with no thermal motion, so the temperature enters only by the Fermi function. Spin–orbit coupling, localisation beyond the cell, and a real sample's impurities, voids and surfaces are left out.", "known_error": "It narrowly missed our bar on 93 measured amorphous metals with under 40% of Mn, Fe and Co. It was about 10% low on average, and the root-mean-square error of the logarithm was 26% (32% among films), against 53% for one constant. By a split made afterwards, the 71 that are based on transition metals give 21% against 28%, with 83% of clearly different pairs in the right order, where our bar is 85%. All ten that measure over 300 µΩ cm came out at 0.4 to 0.7 of that. Only one of the 93 held nitrogen, and none was a boride or phosphide of an early transition metal.", "numerical_tests": "In tests on other cells, a 4×4×4 mesh moved seven resistivities by −2 to +7%. In PBEsol, 200 atoms moved three glasses' by about 1%, and raised a better conductor's by 19%. Our own sum on VASP's matrix elements agreed within 3% in three cells, in r²SCAN and PBEsol.", "cautions": ["Some of these results are doubtful; see the notes after them."], "at_300_k_microohm_cm": 172.0, "its_standard_error_over_the_cells": 4.0, "by_cell_microohm_cm": {"1": 171.0, "2": 167.0, "3": 171.0, "4": 166.0, "5": 193.0, "6": 170.0}, "at_other_broadenings_microohm_cm": {"0.05 eV": 180.0, "0.2 eV": 169.0, "0.4 eV": 165.0}, "notes_on_the_results": {"cautions": ["In cell 5, the program found no broadening at which the conductivity is level at 300 K.", "Among the checked alloys that were calculated at 100 to 200 µΩ cm, one constant did as well as this method (22%), so a small difference from another such alloy may not be real."]}}, "thermal_conductivity": {"method": "The electrons' part is from the same Kubo–Greenwood sums, in r²SCAN without spin, by our plane-wave PAW DFT code. The vibrations' part is by the harmonic theory of Allen and Feldman, in r²SCAN without spin, by our plane-wave PAW DFT code. That relaxed the atoms of cells 1 and 2 again, and found the force constants by perturbation theory, at 500 eV and Γ with the levels smeared by 0.2 eV. They were interpolated to 4×4×4 wavevectors, and the theory's delta function was given a standard deviation of 0.49 to 0.5 meV. The structure is frozen at every temperature. Anharmonicity and the long free paths of sound waves are left out.", "known_error": "It failed our check on 17 totals from laboratories, with a root-mean-square error of the logarithm of 44%, against 42% for a guess from one resistivity for all. Without one paper's three Fe–Sn films, whose values are indirect, those are 27 and 39%. By a split made afterwards, the seven non-magnetic ones, all bulk glasses of Zr or Pd, give 9 and 15%, but are too few to judge by. The electrons' part has the resistivity's error. In five non-magnetic glasses the vibrations' part was 0.4 to 0.8 of what the measured total leaves after the Wiedemann–Franz law. Only room temperature was compared.", "cautions": ["Some of these results are doubtful; see the notes after them."], "total_at_300_k_w_per_m_k": 4.89, "electrons_part_at_300_k_w_per_m_k": 4.29, "their_lorenz_number_v2_per_k2": 2.47e-08, "vibrations_part_at_300_k_w_per_m_k": 0.59, "total_by_temperature_w_per_m_k": {"100 K": 1.89, "150 K": 2.67, "200 K": 3.42, "250 K": 4.15, "300 K": 4.89, "400 K": 6.35, "500 K": 7.82, "600 K": 9.3}, "notes_on_the_results": {"cautions": ["In cell 2, some interpolated modes away from Γ are imaginary, and are left out."]}}, "thermopower": {"method": "The same Kubo–Greenwood sums, in r²SCAN without spin, by our plane-wave PAW DFT code.", "known_error": "It isn't converged in the mesh or the broadening, and halving or doubling that flipped its sign in about a third of 270 alloys. In three papers' nine glasses, eight of them based on Ca or Ga, its sign was right, and its root-mean-square error was 4 µV/K, against 6 for guessing zero. It didn't follow their changes with composition.", "at_300_k_microvolt_per_k": 0.5, "its_standard_error_over_the_cells": 1.0, "at_other_broadenings_microvolt_per_k": {"0.05 eV": -1.0, "0.2 eV": 2.1}}, "density_of_states": {"method": "Our sums over the same levels, in r²SCAN without spin, by our plane-wave PAW DFT code, each broadened by exp(−x²/s²) with s = 0.15 eV, and counting both spins.", "known_error": "It wasn't checked against measurements. A measured Sommerfeld coefficient is larger than the bare one, by the electrons' coupling to vibrations and spins.", "at_the_fermi_level_per_ev_and_atom": 0.77, "bare_sommerfeld_coefficient_mj_per_k2_and_mole_of_atoms": 1.8, "by_depth_below_the_fermi_level_per_ev_and_atom": {"0.5 eV": 0.85, "1 eV": 0.81, "1.5 eV": 0.66, "2 eV": 0.58, "2.5 eV": 0.92, "3 eV": 2.3, "3.5 eV": 2.7, "4 eV": 2.54, "4.5 eV": 1.26, "5 eV": 0.42, "5.5 eV": 0.24, "6 eV": 0.19, "6.5 eV": 0.14, "7 eV": 0.11, "7.5 eV": 0.08, "8 eV": 0.08}}, "thermodynamics": {"method": "Our harmonic sums over the modes of cells 1 and 2, in r²SCAN without spin, by our plane-wave PAW DFT code, at constant volume and with no part for electrons or spins.", "known_error": "They weren't checked against measurements. They leave out anharmonicity, expansion, the glass transition and the configurational entropy.", "heat_capacity_j_per_g_k": {"100 K": 0.227, "150 K": 0.279, "200 K": 0.303, "250 K": 0.315, "300 K": 0.322, "400 K": 0.33, "500 K": 0.333, "600 K": 0.335}, "vibrational_entropy_at_300_k_j_per_k_and_mole_of_atoms": 35.9, "zero_point_energy_mev_per_atom": 28.7}, "run_times": ["r²SCAN ground state and Kubo–Greenwood sums in our DFT code, 6 runs (100 atoms): 251 to 339 s each on 16 vCPUs (AMD EPYC).", "r²SCAN relaxation, perturbation theory and Allen–Feldman sums in our DFT code, 2 runs (100 atoms): 942 to 983 s each on 16 vCPUs (AMD EPYC)."]}